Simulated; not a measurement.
{"formula": "Ca4Al6CrO16", "space_group": "I-4", "property": "phonon spectrum", "method": {"name": "harmonic phonons by finite displacements in r²SCAN", "program": "Our DFT code for the forces and phonopy 4.13 for the interpolation, with our own scripts for the force constants and sums", "known_error": "In our tests of r²SCAN, 11 of 136 crystals with a measured structure had an imaginary mode, and in 7 crystals whose lowest mode was at 20i to 73i cm⁻¹, VASP's lay within 9 cm⁻¹ of it."}, "notes": ["The force constants are from frozen waves at 4 distinct wavevectors, on a superlattice that is at least 16 Å across.", "The LO–TO splitting is from Born charges and ε∞ found by perturbation theory in our DFT code with r²SCAN.", "The optical frequencies at Γ are without the shift of the longitudinal modes.", "The zone's boundary is listed only where a wave doubles the cell.", "The dispersion's lines are in the reciprocal axes of the conventional cell, and run from Γ up to the wave that doubles the primitive cell. A point with * is interpolated, which is least sure for the lowest branches, and can make a real mode imaginary. At ζ = 0 the longitudinal modes have their shift for that direction.", "A negative frequency is an imaginary one.", "Wavevectors q are in the reciprocal axes of the conventional cell.", "The remaining notes are on the crystal's structure and ground state.", "In a chromate or an alkali metal's vanadate, the gap in r²SCAN can be too wide, as four were by 15 to 23% in our tests."], "caution": "Some of these results are doubtful; see the notes after them.", "values": {"has_imaginary_modes": true, "most_imaginary_frequency_cm-1": -39, "most_imaginary_at": "q = (1/2, 1/2, 0)", "highest_frequency_cm-1": 986, "optical_frequencies_at_gamma_cm-1": [34, 34, 69, 69, 76, 90, 90, 91, 110, 113, 146, 146, 164, 180, 183, 183, 185, 185, 208, 208, 208, 214, 233, 236, 245, 245, 277, 283, 287, 287, 303, 303, 307, 327, 346, 380, 389, 389, 389, 393, 397, 397, 400, 414, 414, 415, 424, 424, 447, 458, 462, 499, 510, 521, 521, 532, 629, 629, 635, 681, 685, 685, 816, 850, 850, 862, 883, 888, 888, 901, 923, 924, 930, 934, 934, 957, 957, 957], "highest_longitudinal_frequency_at_gamma_cm-1": 986, "frequencies_at_zone_boundary_cm-1": {"q = (1/2, 1/2, 0)": [-39, 30, 49, 52, 60, 74, 79, 86, 104, 105, 118, 132, 139, 158, 158, 162, 172, 184, 189, 192, 198, 213, 214, 219, 220, 225, 245, 257, 260, 270, 279, 282, 288, 300, 322, 324, 332, 336, 347, 352, 370, 377, 381, 388, 389, 398, 413, 415, 417, 433, 434, 454, 465, 470, 476, 496, 560, 574, 590, 607, 610, 627, 664, 688, 703, 828, 839, 870, 875, 879, 889, 890, 898, 923, 928, 932, 944, 946, 958, 969, 980], "q = (0, 0, 1)": [-33, -33, 48, 57, 57, 64, 106, 115, 115, 127, 146, 146, 146, 167, 167, 172, 172, 176, 189, 197, 197, 216, 216, 238, 238, 241, 257, 264, 264, 275, 275, 278, 283, 283, 295, 333, 340, 343, 352, 354, 354, 365, 365, 366, 384, 384, 395, 415, 415, 423, 427, 427, 458, 460, 497, 577, 577, 584, 584, 607, 607, 614, 672, 675, 675, 848, 848, 850, 877, 888, 889, 889, 901, 924, 930, 931, 931, 934, 974, 974, 980], "q = (1/2, 0, 1/2)": [-28, 32, 52, 57, 59, 63, 73, 91, 99, 109, 116, 139, 143, 157, 161, 165, 170, 181, 186, 192, 196, 203, 208, 214, 221, 232, 246, 258, 266, 274, 278, 282, 289, 305, 319, 324, 329, 336, 345, 352, 369, 379, 382, 388, 390, 397, 413, 417, 418, 425, 436, 458, 468, 471, 476, 494, 556, 574, 594, 607, 616, 621, 661, 688, 704, 826, 849, 852, 875, 885, 890, 896, 898, 923, 927, 934, 937, 952, 961, 962, 981]}, "dispersion_cm-1": {"(ζ, 0, 0)": {"ζ = 0": [0, 0, 0, 34, 37, 69, 73, 76, 90, 91, 91, 110, 113, 146, 154, 164, 180, 183, 183, 185, 188, 208, 208, 210, 214, 233, 236, 245, 265, 277, 283, 287, 288, 303, 304, 307, 327, 346, 380, 389, 389, 393, 396, 397, 400, 412, 414, 415, 418, 424, 447, 452, 458, 462, 499, 510, 521, 522, 532, 629, 635, 644, 681, 685, 692, 816, 850, 862, 873, 883, 889, 901, 906, 923, 924, 930, 934, 957, 957, 957, 984], "ζ = 1/2*": [19, 32, 51, 56, 59, 67, 84, 89, 94, 116, 127, 128, 140, 147, 151, 161, 174, 178, 188, 191, 196, 200, 209, 218, 230, 239, 246, 248, 256, 270, 278, 288, 300, 303, 311, 313, 336, 344, 350, 354, 380, 380, 390, 390, 395, 400, 409, 413, 417, 422, 427, 434, 458, 460, 483, 542, 553, 557, 579, 614, 621, 629, 677, 681, 687, 826, 849, 860, 875, 885, 889, 895, 897, 923, 928, 932, 937, 948, 964, 966, 980], "ζ = 1": [-33, -33, 48, 57, 57, 64, 106, 115, 115, 127, 146, 146, 146, 167, 167, 172, 172, 176, 189, 197, 197, 216, 216, 238, 238, 241, 257, 264, 264, 275, 275, 278, 283, 283, 295, 333, 340, 343, 352, 354, 354, 365, 365, 366, 384, 384, 395, 415, 415, 423, 427, 427, 458, 460, 497, 577, 577, 584, 584, 607, 607, 614, 672, 675, 675, 848, 848, 850, 877, 888, 889, 889, 901, 924, 930, 931, 931, 934, 974, 974, 980]}, "(ζ, ζ, 0)": {"ζ = 0": [0, 0, 0, 34, 37, 69, 73, 76, 90, 91, 91, 110, 113, 146, 154, 164, 180, 183, 183, 185, 188, 208, 208, 210, 214, 233, 236, 245, 265, 277, 283, 287, 288, 303, 304, 307, 327, 346, 380, 389, 389, 393, 396, 397, 400, 412, 414, 415, 418, 424, 447, 452, 458, 462, 499, 510, 521, 522, 532, 629, 635, 644, 681, 685, 692, 816, 850, 862, 873, 883, 889, 901, 906, 923, 924, 930, 934, 957, 957, 957, 984], "ζ = 1/4*": [20, 31, 35, 52, 55, 66, 71, 85, 94, 100, 109, 122, 128, 143, 154, 162, 170, 176, 185, 189, 193, 207, 212, 217, 226, 232, 241, 248, 256, 272, 282, 287, 294, 297, 310, 316, 331, 344, 357, 371, 379, 386, 390, 395, 398, 405, 414, 415, 417, 426, 439, 454, 462, 469, 478, 499, 544, 550, 561, 620, 629, 634, 674, 686, 698, 821, 845, 865, 875, 883, 885, 897, 902, 923, 926, 931, 937, 953, 957, 963, 982], "ζ = 1/2": [-39, 30, 49, 52, 60, 74, 79, 86, 104, 105, 118, 132, 139, 158, 158, 162, 172, 184, 189, 192, 198, 213, 214, 219, 220, 225, 245, 257, 260, 270, 279, 282, 288, 300, 322, 324, 332, 336, 347, 352, 370, 377, 381, 388, 389, 398, 413, 415, 417, 433, 434, 454, 465, 470, 476, 496, 560, 574, 590, 607, 610, 627, 664, 688, 703, 828, 839, 870, 875, 879, 889, 890, 898, 923, 928, 932, 944, 946, 958, 969, 980]}, "(0, 0, ζ)": {"ζ = 0": [0, 0, 0, 34, 34, 69, 69, 76, 90, 90, 102, 110, 118, 146, 146, 172, 180, 183, 184, 185, 185, 208, 208, 209, 214, 233, 245, 245, 257, 279, 283, 287, 287, 303, 303, 307, 328, 346, 380, 389, 389, 393, 397, 397, 399, 410, 414, 414, 424, 424, 447, 449, 458, 462, 499, 510, 521, 521, 532, 629, 629, 647, 685, 685, 689, 821, 850, 850, 883, 888, 889, 889, 901, 923, 930, 934, 934, 957, 957, 957, 986], "ζ = 1/2*": [31, 31, 50, 56, 56, 70, 95, 95, 104, 104, 111, 124, 143, 151, 151, 161, 169, 180, 189, 197, 197, 203, 212, 212, 236, 236, 236, 247, 258, 278, 278, 282, 304, 312, 312, 314, 335, 347, 350, 350, 371, 381, 389, 391, 391, 399, 411, 415, 415, 427, 427, 433, 454, 466, 484, 541, 551, 551, 584, 617, 617, 628, 681, 681, 682, 832, 849, 849, 884, 885, 889, 889, 898, 924, 932, 933, 933, 949, 964, 964, 982], "ζ = 1": [-33, -33, 48, 57, 57, 64, 106, 115, 115, 127, 146, 146, 146, 167, 167, 172, 172, 176, 189, 197, 197, 216, 216, 238, 238, 241, 257, 264, 264, 275, 275, 278, 283, 283, 295, 333, 340, 343, 352, 354, 354, 365, 365, 366, 384, 384, 395, 415, 415, 423, 427, 427, 458, 460, 497, 577, 577, 584, 584, 607, 607, 614, 672, 675, 675, 848, 848, 850, 877, 888, 889, 889, 901, 924, 930, 931, 931, 934, 974, 974, 980]}}, "density_of_states": {"bin_width_cm-1": 50, "percent_of_modes": [2, 7, 7, 9, 8, 7, 7, 8, 7, 5, 1, 3, 4, 3, 1, 0, 3, 7, 6, 4], "percent_imaginary": 1.0}, "mean_frequency_cm-1": null, "zero_point_energy_meV_per_atom": null, "vibrational_entropy_J_per_K_mol_atoms": null, "isochoric_heat_capacity_J_per_K_mol_atoms": null}, "structure": {"cell": {"a": 9.233, "c": 9.385}, "sites": [["Ca", "8g", 0.2078, 0.2608, 0.0246], ["Al", "2a", 0, 0, 0], ["Al", "2b", 0, 0, 0.5], ["Al", "8g", 0.0142, 0.2482, 0.7449], ["Cr", "2c", 0, 0.5, 0.25], ["O", "8g", -0.0135, 0.6446, 0.1493], ["O", "8g", 0.0229, 0.8419, 0.9042], ["O", "8g", 0.0692, 0.1484, 0.5963], ["O", "8g", 0.1481, 0.6647, 0.7039]], "relaxed_in": "r²SCAN", "starting_structure": "a calculated one from the Materials Project"}, "ground_state": {"method": "r²SCAN", "program": "our DFT code", "energy_above_hull_meV_per_atom": 22, "magnetic_order": "none"}, "notes_on_the_results": {"notes": ["There are imaginary modes at 3 of the 4 wavevectors that were calculated. The lowest calculated mode is 39i cm⁻¹ at q = (1/2, 1/2, 0). It has 43% of its kinetic energy on O, 40% on Ca and 14% on Cr. O moves furthest. So the crystal would distort at 0 K, unless zero-point motion prevents it. Heat can make such a structure stable, which harmonic phonons can't show.", "The sums over the modes don't count as values, since they need every mode to be real. With every imaginary mode, which is 1.0% of all, taken as a real one of the same size, the sums over the zone give a mean frequency of 428 cm⁻¹, a zero-point energy of 79.7 meV per atom, and at 298 K an entropy of 19.0 and a heat capacity of 17.4 J/(K·mol of atoms). The lowest gap in the spectrum runs from 647 to 659 cm⁻¹."]}, "run_times": {"this_property": ["Our DFT code, r²SCAN single point (27 atoms, 32 k-points): 25 s on 4 vCPUs (AMD EPYC).", "Our DFT code, r²SCAN single point, 185 runs: from 8 s (27 atoms, 32 k-points) to 25 s (54 atoms, 16 k-points) on 16 vCPUs (AMD EPYC), summing to 51 min.", "Our DFT code, r²SCAN DFPT permittivity and Born charges with their ground state (27 atoms, 3×3×3 k-mesh, further k-points of its own for the field's response): 20 s on 16 vCPUs (AMD EPYC).", "phonopy, phonon spectrum and thermal properties from given force constants (27 atoms): 6 s on 4 vCPUs (AMD EPYC).", "phonopy, phonon density of states from given force constants (27 atoms): 3 s on 4 vCPUs (AMD EPYC).", "phonopy, phonon dispersion from given force constants (27 atoms): 2 s on 4 vCPUs (AMD EPYC).", "Together these used 14 vCPU-hours."]}}